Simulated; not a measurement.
{"formula": "Na5PuO5", "space_group": "C2/m", "property": "electric field gradients and quadrupole couplings", "method": {"name": "r²SCAN+U (U = 1 eV on Pu)", "program": "dft", "known_error": "In our tests on 74 crystals, none a known magnet or with a U, 83 quadrupole couplings lay typically 10% from the measured ones, but small ones can be far off, and in four salts with nearly degenerate d orbitals Fe's Mössbauer splittings were mostly 1.6 to 3 times too large."}, "notes": ["The gradients are for atoms at rest. Vzz is the tensor's principal value of largest size. A coupling is the size of eQVzz/h, for the isotope's tabulated quadrupole moment Q (Stone, IAEA, INDC(NDS)-0833, 2021). A site's number counts its element's sites in the structure's order.", "Spin–orbit coupling is left out, which can move the gradients at and beside Pu. In our tests it moved some heavy elements' by next to nothing, and Bi's in Bi₂Se₃ by over half.", "The gradients are those of the magnetic state, whose order, uneven filling of the orbitals or slight distortion can give a site a gradient or an asymmetry that the structure's symmetry forbids. Where it makes a site's atoms differ, the largest is given. An NQR line leaves out the hyperfine field of that order, which would split it.", "The remaining notes are on the crystal's structure and ground state.", "With spin–orbit coupling a gap in r²SCAN+U is usually too narrow, so it needn't be nearer the real one than the gap without.", "r²SCAN+U can choose the wrong magnetic order, or give one to a crystal that really has none."], "caution": "Some of these results are doubtful; see the notes after them.", "values": {"sites": {"Na1": {"Vzz_1e21_V_per_m2": 4.0, "asymmetry": 0.48, "Vzz_axis": "along b", "isotope": "23Na", "quadrupole_coupling_size_MHz": 10.1, "highest_NQR_line_MHz": 5.22}, "Na2": {"Vzz_1e21_V_per_m2": 1.34, "asymmetry": 0.85, "Vzz_axis": "towards a neighbouring O", "isotope": "23Na", "quadrupole_coupling_size_MHz": 3.38, "highest_NQR_line_MHz": 1.88}, "Na3": {"Vzz_1e21_V_per_m2": 1.66, "asymmetry": 0.24, "Vzz_axis": "at 26° to its shortest bond (to O)", "isotope": "23Na", "quadrupole_coupling_size_MHz": 4.17, "highest_NQR_line_MHz": 2.11}, "Pu": {"Vzz_1e21_V_per_m2": null}, "O1": {"Vzz_1e21_V_per_m2": 3.02, "asymmetry": 0.17, "isotope": "17O", "quadrupole_coupling_size_MHz": 1.87, "highest_NQR_line_MHz": 0.557}, "O2": {"Vzz_1e21_V_per_m2": 2.71, "asymmetry": 0.84, "isotope": "17O", "quadrupole_coupling_size_MHz": 1.68, "highest_NQR_line_MHz": 0.456}, "O3": {"Vzz_1e21_V_per_m2": 2.6, "asymmetry": 0.55, "isotope": "17O", "quadrupole_coupling_size_MHz": 1.61, "highest_NQR_line_MHz": 0.459}}}, "structure": {"cell": {"a": 10.896, "b": 4.581, "c": 6.541, "beta": 108.74}, "sites": [["Na", "2a", 0, 0, 0], ["Na", "4i", 0.3005, 0, 0.1703], ["Na", "4i", 0.3207, 0, 0.6438], ["Pu", "2c", 0, 0, 0.5], ["O", "2d", 0, 0.5, 0.5], ["O", "4i", 0.1385, 0, 0.3382], ["O", "4i", 0.1501, 0, 0.8046]], "relaxed_in": "r²SCAN+U (U = 1 eV on Pu)", "starting_structure": "a calculated one from the Open Quantum Materials Database"}, "ground_state": {"method": "r²SCAN+U", "program": "dft", "energy_above_hull_meV_per_atom": 0, "magnetic_order": "antiferromagnetic"}, "notes_on_the_results": {"notes": ["In 10²¹ V/m², Vzz comes out as +16.6 (asymmetry 0.39) at Pu. That isn't given as a value, since the f shell may be partly filled, and this calculation can't be relied on for which of its orbitals are filled.", "Where the asymmetry is near 1, Vzz's sign and axis say little.", "The remaining notes are on the crystal's structure and ground state.", "The ground state's moments on plutonium are the spins alone, without the orbital moments that spin–orbit coupling brings. The real moments on plutonium, and their order, may be quite different, or they may vanish.", "The electrons with a U may settle in several states, and this is the lowest that a search found in this cell."]}, "run_times": {"this_property": ["r²SCAN+U single point with electric field gradients (22 atoms, 144 k-points, spin-polarised): 2.5 min on 16 vCPUs (Intel Xeon)."]}}